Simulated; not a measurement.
{"formula": "KNbO3", "space_group": "Amm2", "property": "electric field gradients and quadrupole couplings", "method": {"name": "r²SCAN", "program": "dft", "known_error": "In our tests on 74 crystals, 83 quadrupole couplings of various elements lay typically 10% from the measured ones, and within 25% four times in five, though small ones can be far off."}, "notes": ["The gradients are for atoms at rest. Vzz is the tensor's principal value of largest size. A coupling is the size of eQVzz/h, for the isotope's tabulated quadrupole moment Q (Stone, IAEA, INDC(NDS)-0833, 2021). A site's number counts its element's sites in the structure's order.", "The remaining notes are on the crystal's structure and ground state.", "The gap in r²SCAN is typically 20 to 30% too narrow, by our tests."], "structure": {"cell": {"a": 3.966, "b": 5.716, "c": 5.742}, "sites": [["K", "2a", 0, 0, 0], ["Nb", "2b", 0.5, 0, 0.4854], ["O", "2a", 0, 0, 0.5226], ["O", "4e", 0.5, 0.2463, 0.2703]], "relaxed_in": "r²SCAN", "starting_structure": "a measured one from the Crystallography Open Database"}, "values": {"sites": {"K": {"Vzz_1e21_V_per_m2": 0.037, "asymmetry": 0.57, "isotope": "39K", "quadrupole_coupling_size_MHz": 0.055, "highest_NQR_line_MHz": 0.029}, "Nb": {"Vzz_1e21_V_per_m2": -3.53, "asymmetry": 0.75, "Vzz_axis": "along a (towards a neighbouring O)", "isotope": "93Nb", "quadrupole_coupling_size_MHz": 27.3, "highest_NQR_line_MHz": 4.34}, "O1": {"Vzz_1e21_V_per_m2": 2.71, "asymmetry": 0.03, "isotope": "17O", "quadrupole_coupling_size_MHz": 1.68, "highest_NQR_line_MHz": 0.503}, "O2": {"Vzz_1e21_V_per_m2": 1.67, "asymmetry": 0.11, "isotope": "17O", "quadrupole_coupling_size_MHz": 1.03, "highest_NQR_line_MHz": 0.309}}}, "measured": ["The measured quadrupole coupling of its Nb atoms is 23.1 MHz, for ⁹³Nb (quoted by Lynch, thesis, 2017).", "The measured asymmetry of the field gradient of its Nb atoms is 0.8 (quoted by Lynch, thesis, 2017)."], "ground_state": {"method": "r²SCAN", "program": "dft", "energy_above_hull_meV_per_atom": 0, "magnetic_order": "none"}, "notes_on_the_results": {"notes": ["By Löwdin's projections, Nb's d orbitals hold 3.09 electrons, and dxy + dx²−y² − (dxz + dyz)/2 − dz² is +0.02, with z along the axis of Vzz. These counts move charge from anions to cations, so they compare only between sites with like neighbours, and to about 0.03 electron. A positive imbalance makes Vzz more positive, but uneven p orbitals, which aren't counted, often outweigh it."]}, "run_times": {"this_property": ["r²SCAN single point with electric field gradients (5 atoms, 600 k-points): 3 s on 4 vCPUs (AMD EPYC).", "r²SCAN single point (5 atoms, 600 k-points): 7 s on 4 vCPUs (AMD EPYC).", "Together these used 40 vCPU-seconds."]}}